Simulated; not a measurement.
{"material": "amorphous Hf₉₁Zr₉ oxynitride with 35% N", "family": "amorphous high-κ oxides", "design": {"base": "Hf", "second": "Zr", "second_percent": 9, "third": null, "third_percent": 0, "fourth": null, "fourth_percent": 0, "nitrogen": 35}, "nominal_atomic_percent": {"Hf": 33.68, "N": 22.05, "O": 40.94, "Zr": 3.33}, "method": "One cell of this glass, which learned potentials quenched from the melt and DFT then relaxed. One cell's values scatter about the glass's. Springs kept the hot anions from pairing. So fast a quench leaves more disorder than a real glass has, and the composition may really crystallise or unmix. VASP then calculated the cells in r²SCAN+rVV10 at one k-point, without spin. A cell counts as relaxed if no force is over 0.15 eV/Å. A learned potential proposes how the ions follow a strain or a field, and directions in which it slides are pinned. That can leave one cell's modulus a fifth too high. The moduli are Voigt's averages, an upper bound. Neighbours are counted within 1.32 times the cation's usual distance to its three nearest anions, and their means are over the cations. The mean bond length averages each kind of bond's median. The formation energy is from the elements' crystals and molecules, whose runs had their own cutoff and k-meshes, with no correction. The electrons' responses are plain r²SCAN's. The spectrum is of independent electrons on a finer mesh, with the empty bands raised by HSE06's shift. Tauc's line is fitted where α is 30,000 to 200,000 per cm, and no gap is given where it ends well below the cells' lowest transitions. The index is at 633 nm, from ε∞ in a finite field, with that spectrum's dispersion.", "check_against_measurements": {"summary": "Against measurements on dense films and bulk glasses of oxides and oxynitrides, this method's mean error, and its root-mean-square error in a change, were: density 1% low and 5% (45 cases); Young's modulus 18% low and 21% (29 cases); index 1% high and 3% (34 cases); dielectric constant κ 3% low and 37% (76 cases); Tauc gap 13% low and 23% (31 cases, and 1 with no value). Over amorphous materials of all sorts, they were 1% high and 2% for 50 bond lengths, and 1% high and 13% for 53 coordination numbers. No formation energy or thermal conductivity was compared.", "properties": {"density": {"bar": "met", "least_change_taken_as_resolved": "12%"}, "Young's modulus": {"bar": "missed, with an error in a change of 21% (23% among films), against a bar of 11% and 64% for predicting no change", "least_change_taken_as_resolved": "26%"}, "refractive index": {"bar": "missed, with an error in a change of 4.1% among films, against a bar of 3.5% and 19% for predicting no change", "least_change_taken_as_resolved": "7%"}, "dielectric constant κ": {"bar": "missed, with an error in a change of 37% (45% among films), against a bar of 15% and 90% for predicting no change", "least_change_taken_as_resolved": "57%"}, "Tauc gap": {"bar": "missed, with an error in a change of 23%, against a bar of 9% and 39% for predicting no change", "least_change_taken_as_resolved": "26%"}, "mean bond length": {"bar": "missed, with an error in a change of 2.7% among films, against a bar of 2% and 22% for predicting no change", "least_change_taken_as_resolved": "4%"}, "mean coordination number": {"bar": "missed, with an error in a change of 13% (15% among films), against a bar of 10% and 69% for predicting no change", "least_change_taken_as_resolved": "17%"}}}, "atoms_in_the_cell": {"Hf": 34, "N": 22, "O": 41, "Zr": 3}, "density_g_per_cm3": 9.81, "youngs_modulus_gpa": 179.485, "mean_coordination": 6.162, "mean_bond_length_angstrom": 2.132, "formation_energy_ev_per_atom": -2.995, "static_dielectric_constant": 24.251, "refractive_index": 2.413, "tauc_gap_ev": 3.552, "bulk_modulus_gpa": 176.533, "shear_modulus_gpa": 67.448, "electronic_dielectric_constant": 5.505, "hse06_gap_between_levels_at_gamma_ev": 3.394, "failures": [], "structure_from_the_learned_potential": {"cubic_cell_side_angstrom": 10.734, "positions_angstrom": {"Hf": [[0.103, 2.462, 4.341], [8.281, 2.717, 8.683], [7.557, 4.505, 3.368], [5.62, 9.638, 4.95], [3.065, 5.495, 8.221], [2.498, 7.36, 0.911], [0.501, 2.369, 8.047], [8.395, 6.441, 8.385], [5.225, 8.287, 9.951], [2.564, 1.261, 2.76], [0.695, 9.738, 4.289], [5.681, 0.06, 8.094], [3.98, 2.337, 10.396], [5.091, 10.146, 1.745], [2.796, 0.928, 6.285], [3.506, 8.613, 7.13], [0.158, 8.218, 7.008], [2.571, 4.296, 2.207], [1.851, 7.0, 4.268], [6.17, 6.002, 5.974], [8.094, 6.987, 0.721], [8.955, 10.126, 9.536], [10.715, 9.22, 1.354], [7.427, 2.038, 1.07], [2.2, 10.057, 9.847], [5.302, 6.943, 2.4], [8.333, 10.674, 3.303], [8.385, 0.499, 6.369], [10.313, 4.841, 2.505], [8.839, 7.567, 4.265], [0.346, 5.119, 9.767], [0.218, 1.625, 0.748], [5.772, 5.117, 10.38], [5.313, 2.168, 4.209]], "N": [[9.559, 1.088, 7.931], [8.91, 6.355, 2.617], [1.598, 0.861, 4.609], [2.401, 1.342, 0.426], [4.396, 0.46, 3.374], [3.631, 9.114, 0.614], [4.113, 2.439, 5.971], [0.916, 2.808, 2.422], [6.796, 6.794, 9.699], [1.367, 8.053, 2.64], [10.635, 7.043, 5.171], [9.701, 9.183, 3.205], [4.341, 10.376, 6.378], [1.072, 3.082, 6.105], [2.004, 8.679, 5.562], [3.557, 3.112, 3.481], [0.057, 10.635, 10.374], [4.093, 9.703, 8.853], [1.352, 4.926, 3.965], [9.274, 5.901, 10.217], [9.459, 4.156, 4.42], [7.009, 1.862, 7.363]], "O": [[6.374, 3.971, 5.117], [6.273, 8.297, 1.204], [9.207, 8.476, 8.304], [8.755, 3.704, 1.796], [10.554, 6.283, 7.849], [6.933, 4.871, 7.733], [6.487, 2.892, 2.713], [6.991, 0.125, 1.878], [6.718, 9.727, 9.503], [1.674, 8.847, 8.173], [6.982, 9.875, 6.766], [5.114, 7.769, 5.921], [6.608, 5.512, 1.519], [1.157, 8.406, 10.669], [10.027, 9.707, 5.918], [0.991, 10.717, 2.286], [9.242, 1.153, 1.851], [1.753, 3.942, 8.647], [2.049, 5.769, 6.416], [1.038, 5.278, 1.052], [4.635, 1.768, 8.56], [9.68, 3.936, 7.731], [4.256, 7.122, 8.413], [10.524, 3.013, 10.042], [5.334, 1.287, 0.592], [9.364, 1.144, 4.641], [2.057, 6.267, 9.757], [4.391, 5.012, 6.497], [8.165, 1.217, 10.11], [6.942, 3.435, 10.243], [4.05, 4.014, 0.779], [6.499, 6.273, 3.971], [1.899, 0.908, 8.101], [4.858, 8.656, 3.315], [3.406, 6.205, 2.765], [4.489, 4.233, 9.004], [4.443, 6.593, 0.413], [6.815, 0.727, 4.69], [8.93, 8.802, 0.412], [7.402, 8.999, 4.214], [8.065, 6.733, 6.226]], "Zr": [[2.836, 4.032, 5.329], [10.637, 5.071, 6.026], [5.468, 3.272, 7.334]]}}, "structure_relaxed_by_dft": {"cubic_cell_side_angstrom": 10.734, "positions_angstrom": {"Hf": [[0.105, 2.432, 4.336], [8.307, 2.709, 8.692], [7.548, 4.502, 3.363], [5.592, 9.648, 4.911], [3.076, 5.494, 8.232], [2.489, 7.35, 0.907], [0.516, 2.353, 8.065], [8.386, 6.451, 8.378], [5.23, 8.28, 9.938], [2.588, 1.249, 2.743], [0.664, 9.777, 4.312], [5.672, 0.073, 8.082], [3.961, 2.353, 10.381], [5.116, 10.152, 1.69], [2.812, 0.954, 6.295], [3.501, 8.601, 7.117], [0.158, 8.2, 7.016], [2.572, 4.303, 2.221], [1.875, 7.026, 4.258], [6.159, 6.006, 5.967], [8.093, 6.992, 0.729], [8.944, 10.12, 9.538], [10.714, 9.224, 1.365], [7.426, 2.053, 1.067], [2.2, 10.043, 9.836], [5.305, 6.942, 2.4], [8.313, 10.668, 3.3], [8.384, 0.478, 6.366], [10.308, 4.846, 2.492], [8.83, 7.56, 4.274], [0.341, 5.122, 9.753], [0.196, 1.63, 0.77], [5.769, 5.116, 10.397], [5.315, 2.178, 4.203]], "N": [[9.555, 1.09, 7.941], [8.892, 6.342, 2.622], [1.629, 0.873, 4.61], [2.4, 1.344, 0.444], [4.418, 0.451, 3.353], [3.629, 9.112, 0.587], [4.128, 2.465, 5.965], [0.914, 2.825, 2.432], [6.806, 6.78, 9.712], [1.341, 8.04, 2.627], [10.636, 7.034, 5.174], [9.688, 9.171, 3.218], [4.341, 10.378, 6.378], [1.082, 3.058, 6.119], [1.98, 8.701, 5.555], [3.546, 3.085, 3.483], [0.053, 10.638, 10.38], [4.098, 9.68, 8.84], [1.384, 4.948, 3.983], [9.285, 5.921, 10.215], [9.475, 4.147, 4.409], [7.012, 1.858, 7.377]], "O": [[6.383, 3.98, 5.1], [6.269, 8.297, 1.198], [9.202, 8.47, 8.3], [8.758, 3.699, 1.778], [10.54, 6.277, 7.84], [6.926, 4.89, 7.726], [6.485, 2.895, 2.703], [7.003, 0.114, 1.847], [6.708, 9.738, 9.513], [1.68, 8.826, 8.172], [6.973, 9.873, 6.774], [5.08, 7.768, 5.884], [6.604, 5.503, 1.527], [1.163, 8.413, 10.676], [10.019, 9.698, 5.951], [0.959, 0.0, 2.31], [9.241, 1.159, 1.885], [1.772, 3.936, 8.647], [2.053, 5.782, 6.441], [1.037, 5.279, 1.053], [4.602, 1.768, 8.538], [9.701, 3.929, 7.743], [4.282, 7.108, 8.399], [10.533, 3.014, 10.045], [5.329, 1.299, 0.572], [9.401, 1.087, 4.642], [2.057, 6.265, 9.758], [4.402, 5.018, 6.505], [8.188, 1.219, 10.131], [6.944, 3.434, 10.231], [4.032, 4.01, 0.791], [6.505, 6.281, 3.971], [1.903, 0.888, 8.111], [4.848, 8.663, 3.283], [3.407, 6.223, 2.765], [4.487, 4.228, 9.025], [4.451, 6.598, 0.418], [6.817, 0.729, 4.695], [8.929, 8.805, 0.418], [7.391, 9.0, 4.222], [8.058, 6.735, 6.221]], "Zr": [[2.822, 4.042, 5.351], [10.637, 5.07, 6.016], [5.484, 3.28, 7.35]]}}, "run_times": ["melt and quench on the learned potential PET-MAD-S 1.6 (with VASP's single points, to correct its pressure), 6 runs (100 atoms): 6,469 to 6,926 s each on 4 vCPUs (AMD EPYC).", "r²SCAN+rVV10 relaxation in VASP, 6 runs (100 atoms): 392 to 860 s each on 16 vCPUs (AMD EPYC, Intel Xeon).", "r²SCAN response to a field in VASP, 4 runs (100 atoms): 1,163 to 2,040 s each on 16 vCPUs (AMD EPYC, Intel Xeon).", "r²SCAN+rVV10 force constants in VASP, 4 runs (100 atoms): 647 to 1,039 s each on 16 vCPUs (AMD EPYC).", "r²SCAN+rVV10 elastic constants in VASP, 6 runs (100 atoms): 1,104 to 1,436 s each on 16 vCPUs (AMD EPYC, Intel Xeon).", "HSE06 levels in VASP, 4 runs (100 atoms): 234 to 440 s each on 16 vCPUs (AMD EPYC, Intel Xeon).", "r²SCAN optical spectrum in VASP, 4 runs (100 atoms): 688 to 1,286 s each on 16 vCPUs (AMD EPYC, Intel Xeon)."]}